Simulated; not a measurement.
{"formula": "YP3O9", "space_group": "Cc", "property": "Seebeck coefficient against doping and temperature", "of": {"carriers": "holes"}, "method": {"name": "Boltzmann equation at a constant relaxation time, on HSE06's bands with spin–orbit coupling, as our own script fitted them to its levels and r²SCAN's", "program": "The DFT code and BoltzTraP2 26.3.1", "known_error": "In our only tests with gaps over 1 eV in r²SCAN, on three oxides and TiCoSb, whose gaps reach 2.2 eV, it fell short of all 14 measured coefficients, typically by a third."}, "notes": ["BoltzTraP2 interpolated the bands from 138 k-points that symmetry leaves distinct, and misses further points near the edges by about 2 meV.", "Each mass is that of one parabolic band with as many holes and the same conductivity or Seebeck coefficient.", "The values without an axis are for grains of all orientations side by side. In so low a symmetry the axes are the conductivity's principal ones, which are found anew at each doping and temperature.", "While one sign of carrier conducts, the coefficient depends on how the relaxation time changes with energy, and not on its length. The second set of values has scattering in proportion to the density of states, which in doped crystals missed measurements by more, nearly always falling short, and sometimes had the wrong sign.", "Doping only moves the Fermi level in the static crystal's bands, which is crude at 10²¹ per cm³. Phonon drag and polarons are left out, and whether the crystal can be so doped or so heated isn't calculated.", "The remaining notes are on the crystal's structure and ground state.", "A real form can lie above another if it is made at high pressure or temperature. DFT can also misrank two forms, as r²SCAN puts rutile above anatase, and hcp Co above bcc.", "The gap in r²SCAN is typically 20 to 30% too narrow, by our tests."], "caution": "Some of these results are doubtful; see the notes after them.", "values": {"net_doping_per_cm3": [1e+18, 1e+19, 1e+20, 1e+21], "seebeck_coefficient_microvolt_per_K": {"300 K": [735, 537, 339, 144], "600 K": [782, 584, 385, 184], "900 K": [806, 608, 409, 208]}, "seebeck_coefficient_with_scattering_by_density_of_states_microvolt_per_K": {"300 K": [687, 489, 294, 124], "600 K": [768, 570, 372, 177], "900 K": [798, 599, 401, 201]}, "seebeck_coefficient_by_axis_microvolt_per_K": {"best conducting": {"300 K": [742, 544, 346, 153], "600 K": [789, 591, 392, 192], "900 K": [808, 610, 411, 210]}, "second": {"300 K": [728, 529, 331, 135], "600 K": [774, 576, 377, 176], "900 K": [803, 605, 406, 206]}, "third": {"300 K": [728, 529, 331, 132], "600 K": [770, 571, 372, 170], "900 K": [801, 603, 404, 205]}}, "conductivity_over_relaxation_time_1e18_per_ohm_m_s": {"300 K": [0.0039, 0.039, 0.38, 3.3], "600 K": [0.0025, 0.025, 0.24, 2.2], "900 K": [0.0017, 0.017, 0.17, 1.6]}, "conductivity_over_relaxation_time_by_axis_1e18_per_ohm_m_s": {"best conducting": {"300 K": [0.0063, 0.062, 0.61, 5.3], "600 K": [0.0042, 0.042, 0.41, 3.8], "900 K": [0.003, 0.03, 0.3, 2.8]}, "second": {"300 K": [0.004, 0.04, 0.39, 3.2], "600 K": [0.0023, 0.023, 0.23, 2.0], "900 K": [0.0016, 0.016, 0.16, 1.4]}, "third": {"300 K": [0.0015, 0.015, 0.15, 1.2], "600 K": [0.00086, 0.0086, 0.084, 0.74], "900 K": [0.00058, 0.0058, 0.057, 0.52]}}, "fermi_level_below_the_valence_band_top_eV": {"300 K": [-0.17, -0.11, -0.05, 0.02], "600 K": [-0.39, -0.27, -0.15, -0.02], "900 K": [-0.62, -0.44, -0.26, -0.08]}, "conductivity_mass_in_electron_masses": {"300 K": [7.2, 7.2, 7.3, 8.7], "600 K": [11, 12, 12, 13], "900 K": [16, 16, 16, 18]}, "seebeck_mass_in_electron_masses": {"300 K": [6.5, 6.5, 6.5, 5.8], "600 K": [4.7, 4.7, 4.6, 4.2], "900 K": [3.8, 3.8, 3.7, 3.4]}, "highest_power_factor_over_relaxation_time_1e10_W_per_m_K2_s": {"300 K": 7.4, "600 K": 7.5, "900 K": 6.8}, "doping_at_that_power_factor_per_cm3": {"300 K": 6e+20, "600 K": 9e+20, "900 K": 1e+21}, "seebeck_coefficient_at_that_power_factor_microvolt_per_K": {"300 K": 189, "600 K": 198, "900 K": 208}, "gap_of_these_bands_eV": 7.65}, "structure": {"cell": {"a": 14.229, "b": 6.743, "c": 10.078, "beta": 127.59}, "sites": [["Y", "4a", 0, 0.2332, 0], ["P", "4a", 0.152, 0.4114, 0.8349], ["P", "4a", 0.2573, 0.0822, 0.7735], ["P", "4a", 0.3469, 0.3949, 0.6623], ["O", "4a", 0.068, 0.3181, 0.8579], ["O", "4a", 0.1026, 0.4898, 0.1725], ["O", "4a", 0.1363, 0.013, 0.6322], ["O", "4a", 0.2288, 0.4285, 0.4777], ["O", "4a", 0.2505, 0.2529, 0.8774], ["O", "4a", 0.3175, 0.1855, 0.7002], ["O", "4a", 0.3438, 0.0665, 0.3966], ["O", "4a", 0.3603, 0.4527, 0.2798], ["O", "4a", 0.4487, 0.3689, 0.6582]], "relaxed_in": "r²SCAN", "starting_structure": "a calculated one from the Materials Project"}, "ground_state": {"method": "r²SCAN", "program": "dft", "energy_above_hull_meV_per_atom": 12, "magnetic_order": "none"}, "notes_on_the_results": {"notes": ["The holes are so heavy that they may hop rather than move in bands, which the calculation assumes.", "The bands are r²SCAN's, corrected by a fit to HSE06's own levels at 36 k-points. Near the edges the fit misses a point that is left out of it by about 1 meV, on average.", "The bands have a gap of 7.65 eV, against a gap of 6.49 eV in r²SCAN with spin–orbit coupling.", "Within 0.3 eV of their top, the valence bands have maxima at a point near k = (0.47, 0, −0.67) (2 valleys), at the zone-boundary point k = (0, 0, 0.5) (one valley, in one spin–orbit branch, 0.08 eV lower), at the zone-boundary point k = (0.5, 0.5, 0) (one valley, 0.26 eV lower) and at the zone-boundary point k = (0, 0, 0.5) (one valley, 0.29 eV lower). Here k is in the reciprocal axes of the conventional cell. Valleys with a barrier of under 15 meV between them count as one. Where the coupling parts the spins, a valley that is named for a point may lie beside it.", "The highest power factor is sought among the dopings of 10¹⁷ to 10²¹ per cm³ that give the coefficient the carriers' own sign, and leave the Fermi level within 0.5 eV of the gap. At 900 K it is still rising at one of those limits.", "The remaining notes are on the crystal's structure and ground state.", "The crystal lies 12 meV per atom above another structure of this formula, a measured one (COD 1533452) in space group P2_1/m."]}, "run_times": {"this_property": ["r²SCAN+SOC single point with band energies, 5 runs (26 atoms, 30 k-points): from 28 s (bands at 6 k-points) to 2.3 min (bands at 92 k-points) on 16 vCPUs (AMD EPYC), summing to 5.5 min.", "Gaussian-process model of a hybrid's correction to the bands, 3 runs: 1 to 2 s each on 4 vCPUs (Intel Xeon), summing to 4 s.", "HSE06+SOC single point with band energies, 3 runs (26 atoms, 12 k-points, light settings): from 1.9 min (bands at 9 k-points) to 2.1 min (bands at 12 k-points) on 32 vCPUs (AMD EPYC), summing to 6.2 min.", "BoltzTraP2, band interpolation and Boltzmann transport (26 atoms, 40 bands, 138 irreducible k-points): 9 s on 4 vCPUs (Intel Xeon).", "BoltzTraP2, band interpolation and search for valleys (26 atoms, 40 bands, 138 irreducible k-points): 3 s on 4 vCPUs (Intel Xeon).", "Together these used 4.8 vCPU-hours."]}}